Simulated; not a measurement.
{"material": "amorphous La₄₄Hf₂₈Sr₂₈ oxide", "nominal_atomic_percent": {"Hf": 11.2, "La": 17.6, "O": 60.0, "Sr": 11.2}, "how_its_cells_were_made": "The learned potential PET-MAD-S 1.6 cooled 6 melts of about 102 atoms (starting temperature 4400 to 4500 K) at 97 to 99 K/ps, with its pressure corrected to DFT's, to 45% of their starting temperature, and then to 300 K in a few ps. VASP, in r²SCAN+rVV10 without spin, then relaxed each glass's atoms and volume at 0 K. Springs kept the hot anions from pairing. So fast a quench leaves more disorder than a real glass has, and the composition may really crystallise or unmix.", "cell": "Number 3 of 6. One cell's values scatter about the glass's.", "atoms_in_the_cell": {"Hf": 12, "La": 18, "O": 63, "Sr": 12}, "structure": {"method": "A learned potential's quench, last relaxed in r²SCAN+rVV10 by our DFT code.", "cubic_cell_side_angstrom": 11.919, "positions_angstrom": {"Hf": [[3.74, 7.2, 2.15], [6.77, 7.46, 0.09], [10.25, 0.99, 7.87], [5.5, 7.67, 5.55], [2.45, 8.6, 7.93], [1.1, 5.7, 7.45], [9.62, 8.65, 11.17], [3.98, 1.14, 10.47], [9.08, 9.86, 2.31], [3.9, 2.95, 7.76], [8.77, 3.57, 0.36], [11.35, 3.17, 1.84]], "La": [[2.76, 4.08, 1.31], [8.77, 1.59, 3.3], [7.42, 8.38, 8.51], [10.52, 3.47, 5.81], [0.39, 11.03, 10.56], [1.08, 6.75, 10.8], [7.07, 1.75, 8.63], [0.48, 9.15, 1.79], [2.9, 9.77, 4.6], [6.03, 0.86, 1.1], [5.2, 1.45, 4.75], [7.07, 4.52, 6.34], [5.82, 4.26, 11.14], [8.01, 10.99, 5.63], [2.7, 3.84, 4.9], [2.4, 0.45, 2.02], [6.71, 4.79, 2.76], [0.52, 3.13, 10.24]], "O": [[2.27, 6.72, 8.8], [0.33, 4.84, 2.34], [6.74, 6.23, 4.59], [4.06, 11.45, 3.52], [2.14, 8.18, 3.13], [9.41, 7.46, 9.5], [3.08, 1.79, 6.25], [2.75, 4.57, 7.34], [10.63, 8.11, 3.17], [11.4, 11.36, 7.29], [4.89, 5.59, 1.26], [11.17, 1.08, 9.8], [9.02, 2.89, 7.76], [3.44, 2.49, 3.09], [7.51, 8.93, 10.8], [7.76, 11.04, 1.31], [6.37, 0.51, 6.52], [0.97, 2.3, 0.88], [10.23, 10.08, 9.98], [3.7, 7.6, 6.38], [1.58, 10.67, 0.53], [8.84, 9.05, 6.81], [9.31, 4.07, 2.4], [9.74, 11.26, 3.57], [7.23, 3.19, 4.38], [6.13, 6.54, 10.36], [5.23, 8.36, 0.98], [6.85, 0.35, 3.6], [4.17, 2.67, 11.83], [4.1, 11.85, 0.35], [7.72, 5.55, 0.57], [4.71, 8.19, 3.72], [4.88, 3.64, 5.96], [10.65, 4.22, 11.82], [4.71, 1.22, 8.56], [3.04, 5.6, 3.27], [4.18, 8.87, 8.92], [6.15, 0.95, 10.73], [6.43, 6.74, 7.18], [10.39, 10.17, 0.69], [5.5, 3.9, 8.67], [2.55, 10.33, 6.86], [0.6, 4.83, 5.67], [2.71, 11.61, 9.87], [9.56, 1.08, 5.8], [9.64, 1.85, 0.95], [2.49, 7.6, 0.58], [1.89, 4.7, 11.22], [0.82, 7.6, 6.73], [7.84, 9.25, 3.8], [8.52, 8.11, 1.06], [8.59, 0.1, 8.63], [11.27, 2.23, 3.61], [9.28, 5.39, 6.35], [11.79, 2.29, 7.29], [11.83, 5.14, 8.92], [2.62, 2.43, 9.36], [6.02, 9.44, 6.19], [7.97, 3.45, 10.46], [6.93, 2.97, 1.2], [11.21, 7.66, 0.0], [1.17, 9.08, 9.44], [1.23, 10.87, 3.41]], "Sr": [[1.64, 0.57, 7.74], [10.09, 6.27, 1.59], [3.58, 9.6, 11.26], [4.53, 6.23, 8.53], [10.95, 9.04, 7.9], [9.42, 5.04, 9.04], [0.69, 6.6, 4.09], [8.97, 7.46, 5.01], [9.0, 11.92, 11.17], [11.58, 0.06, 4.85], [5.89, 10.02, 2.72], [4.78, 10.93, 7.69]]}}, "density": {"method": "The volume that VASP's r²SCAN+rVV10 gave after the learned potential's quench.", "known_error": "It was 4% from the measured density (root mean square) in 45 oxide glasses and dense films.", "g_per_cm3": 6.57}, "thermal_conductivity": {"method": "Calculated by the harmonic theory of Allen and Feldman, in r²SCAN+rVV10 without spin, by our plane-wave PAW DFT code. That relaxed the cell's atoms again at its volume, to 0.003 eV/Å, and found its force constants by perturbation theory, at 500 eV and Γ. They were interpolated to 4×4×4 wavevectors, with the long-ranged forces of the Born charges. A mode's diffusivity sums its couplings to the others by the heat flux, and we gave that sum's delta function a Gaussian's standard deviation of 0.81 meV, which is four spacings of the lower half of the modes. The modes have Bose–Einstein statistics, and the structure is frozen at every temperature. Anharmonicity, the long free paths of sound waves, any electrons' heat and a film's interfaces are left out.", "known_error": "It usually reads low, and it failed its check on films. For about 55 bulk oxide glasses at room temperature, it gave a median 0.8 of the measured value, and 0.65 to 1.1 for eight in ten. About a quarter of those were measured as diffusivities, which we multiplied by our own heat capacities. For 19 oxide and nitride films the median was 0.8 too, but that range was 0.5 to 1.6, and it predicted the changes between one laboratory's films no better than assuming none. In–Zn and In–Ga–Zn oxides read 0.45 to 0.75, and no oxide of Hf or Zr could be checked. Other temperatures are nearly unchecked, and the cold values can be much lower still, as Si₃N₄'s was at 100 K.", "at_300_k_w_per_m_k": 0.691, "along_x_y_and_z_at_300_k_w_per_m_k": [0.692, 0.675, 0.707], "by_temperature_w_per_m_k": {"100 K": 0.409, "150 K": 0.528, "200 K": 0.606, "250 K": 0.657, "300 K": 0.691, "400 K": 0.731, "500 K": 0.752, "600 K": 0.764}}, "dielectric_response": {"method": "Perturbation theory in r²SCAN+rVV10 by our DFT code, on a shifted 2×2×2 mesh, with the ions' part from the harmonic modes at Γ. One soft mode can dominate that part in a cell.", "known_error": "These weren't themselves checked against measurements. In 356 oxide cells both constants were a median 2% above those of a method in VASP, whose static constant erred by about 25% against measured oxides. That one was 1.6 to 1.8 times too high for five of nine films with much La or Zr, and only 0.4 to 0.6 of the four highest measured constants, those of Nb₂O₅, SrTa₂O₆, LaLuO₃ and a bismuth borate.", "electronic_dielectric_constant": 3.95, "static_dielectric_constant": 26.5, "mean_born_charges_e": {"Hf": 4.54, "La": 4.03, "O": -2.49, "Sr": 2.5}}, "run_times": ["r²SCAN+rVV10 relaxation, perturbation theory with a field and Allen–Feldman sums in our DFT code (105 atoms): 945 s on 16 vCPUs (AMD EPYC)."]}